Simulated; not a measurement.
{"formula": "Na2Cd(SO4)2·2H2O", "space_group": "P2_1/c", "property": "electric field gradients and quadrupole couplings", "method": {"name": "r²SCAN", "program": "dft", "known_error": "In our tests on 74 crystals, 83 quadrupole couplings of various elements lay typically 10% from the measured ones, and within 25% four times in five, though small ones can be far off."}, "notes": ["The gradients are for atoms at rest. Vzz is the tensor's principal value of largest size. A coupling is the size of eQVzz/h, for the isotope's tabulated quadrupole moment Q (Stone, IAEA, INDC(NDS)-0833, 2021). A site's number counts its element's sites in the structure's order.", "Our tests had no ²H. Where water or a CH₃, NH₃ or NH₄ group turns, a measured coupling is an average, and can be far smaller.", "The remaining notes are on the crystal's structure and ground state.", "The gap in r²SCAN is typically 20 to 30% too narrow, by our tests."], "structure": {"cell": {"a": 5.863, "b": 12.977, "c": 5.577, "beta": 106.54}, "sites": [["Na", "4e", 0.4155, 0.1163, 0.7312], ["Cd", "2a", 0, 0, 0], ["H", "4e", 0.0951, 0.2118, 0.9887], ["H", "4e", 0.3238, 0.163, 0.1727], ["S", "4e", 0.2392, 0.6178, 0.0826], ["O", "4e", 0.0036, 0.6659, 0.0244], ["O", "4e", 0.1973, 0.1502, 0.0159], ["O", "4e", 0.2477, 0.5408, 0.8855], ["O", "4e", 0.2922, 0.5615, 0.3265], ["O", "4e", 0.4296, 0.6942, 0.0948]], "relaxed_in": "r²SCAN", "starting_structure": "a measured one from the Crystallography Open Database"}, "values": {"sites": {"Na": {"Vzz_1e21_V_per_m2": -1.1, "asymmetry": 0.25, "Vzz_axis": "towards a neighbouring O", "isotope": "23Na", "quadrupole_coupling_size_MHz": 2.76, "highest_NQR_line_MHz": 1.4}, "Cd": {"Vzz_1e21_V_per_m2": -5.16, "asymmetry": 0.49}, "H1": {"Vzz_1e21_V_per_m2": 3.22, "asymmetry": 0.13, "isotope": "2H", "quadrupole_coupling_size_MHz": 0.222, "highest_NQR_line_MHz": 0.174}, "H2": {"Vzz_1e21_V_per_m2": 3.14, "asymmetry": 0.14, "isotope": "2H", "quadrupole_coupling_size_MHz": 0.217, "highest_NQR_line_MHz": 0.171}, "S": {"Vzz_1e21_V_per_m2": -1.21, "asymmetry": 0.55, "isotope": "33S", "quadrupole_coupling_size_MHz": 2.04, "highest_NQR_line_MHz": 1.07}, "O1": {"Vzz_1e21_V_per_m2": 13.6, "asymmetry": 0.11, "isotope": "17O", "quadrupole_coupling_size_MHz": 8.41, "highest_NQR_line_MHz": 2.52}, "O2": {"Vzz_1e21_V_per_m2": -12.1, "asymmetry": 0.75, "isotope": "17O", "quadrupole_coupling_size_MHz": 7.52, "highest_NQR_line_MHz": 2.07}, "O3": {"Vzz_1e21_V_per_m2": 14.2, "asymmetry": 0.12, "isotope": "17O", "quadrupole_coupling_size_MHz": 8.77, "highest_NQR_line_MHz": 2.62}, "O4": {"Vzz_1e21_V_per_m2": 13.9, "asymmetry": 0.13, "isotope": "17O", "quadrupole_coupling_size_MHz": 8.57, "highest_NQR_line_MHz": 2.56}, "O5": {"Vzz_1e21_V_per_m2": 13.6, "asymmetry": 0.12, "isotope": "17O", "quadrupole_coupling_size_MHz": 8.4, "highest_NQR_line_MHz": 2.51}}}, "ground_state": {"method": "r²SCAN", "program": "dft", "energy_above_hull_meV_per_atom": 0, "magnetic_order": "none"}, "run_times": {"this_property": ["r²SCAN single point with electric field gradients (38 atoms, 96 k-points): 17 s on 16 vCPUs (AMD EPYC)."]}}